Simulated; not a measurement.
{"formula": "ScAu4ZnAl2", "space_group": "R-3m", "property": "Mössbauer parameters", "of": {"nucleus": "197Au"}, "method": {"name": "r²SCAN", "program": "dft", "known_error": "Those of linear gold(I) were 11 to 38% too small, and those of square-planar gold(III) up to 1.9 mm/s off, most of all where the measured one is near zero."}, "notes": ["Spin–orbit coupling is left out, which can move the gradients at and beside Au. In our tests it moved some heavy elements' by next to nothing, and Bi's in Bi₂Se₃ by over half.", "The line was fitted to shifts from −1.47 to +2.45 mm/s, so one outside that range may be further off."], "caution": "Some of these results are doubtful; see the notes after them.", "values": {"sites": {"Au1": {"isomer_shift_mm_per_s": null, "quadrupole_splitting_mm_per_s": -0.25, "Vzz_1e21_V_per_m2": -2.35, "asymmetry": 0, "Vzz_axis": "along c (towards a neighbouring Al)"}, "Au2": {"isomer_shift_mm_per_s": null, "quadrupole_splitting_mm_per_s": 1.27, "Vzz_1e21_V_per_m2": 11.9, "asymmetry": 0, "Vzz_axis": "along c (towards a neighbouring Zn)"}}}, "structure": {"cell": {"a": 4.42, "c": 24.117}, "sites": [["Sc", "3a", 0, 0, 0], ["Au", "6c", 0, 0, 0.1291], ["Au", "6c", 0, 0, 0.3889], ["Zn", "3b", 0, 0, 0.5], ["Al", "6c", 0, 0, 0.2493]], "relaxed_in": "r²SCAN", "starting_structure": "a calculated one from the Alexandria database"}, "ground_state": {"method": "r²SCAN", "program": "dft", "energy_above_hull_meV_per_atom": 86, "magnetic_order": "none"}, "notes_on_the_results": {"notes": ["The parameters are for atoms at rest. Velocities are for the γ ray of 77.3 keV. The splitting has the sign of eQVzz, for the ground level's tabulated quadrupole moment Q of +547 mb (Stone, IAEA, INDC(NDS)-0833, 2021). A site's number counts its element's sites in the structure's order.", "At Au1 the isomer shift comes out as +2.20 mm/s.", "At Au1, a coarser mesh of k-points changes the quadrupole splitting by 0.02 mm/s.", "At Au2 the isomer shift comes out as +5.49 mm/s.", "By Löwdin's projections in the DFT code, Au1's d orbitals hold 9.68 electrons, and dxy + dx²−y² − (dxz + dyz)/2 − dz² is 0.00, with z along the axis of Vzz; Au2's d orbitals hold 9.62 electrons, and dxy + dx²−y² − (dxz + dyz)/2 − dz² is −0.06, with z along the axis of Vzz. These counts move charge from anions to cations, so they compare only between sites with like neighbours, and to about 0.03 electron. A positive imbalance makes Vzz more positive, but uneven p orbitals, which aren't counted, often outweigh it.", "The isomer shift is against a source in Pt, from the density at the nucleus by a straight line that is fitted to the measured shifts of 12 sites. It misses those by nearly a fifth of their range, so the shift isn't given as a value."]}, "run_times": {"this_property": ["r²SCAN single point with electric field gradients (8 atoms, 3,200 k-points): 1.9 min on 4 vCPUs (Intel Xeon).", "r²SCAN single point with electric field gradients on a coarser k-mesh as a check (8 atoms, 1,728 k-points): 36 s on 4 vCPUs (Intel Xeon).", "r²SCAN single point (8 atoms, 864 k-points): 24 s on 4 vCPUs (AMD EPYC).", "Together these used 12 vCPU-minutes."]}}